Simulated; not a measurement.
{"formula": "LuY5S6", "space_group": "C2/m", "property": "band gap", "method": {"name": "HSE06, without phonons or spin–orbit coupling", "program": "dft", "known_error": "In our tests HSE06 closed several narrow gaps, of up to 0.3 eV, and an optical one of 0.75 eV. A zero can also be false where the real crystal has a lower symmetry."}, "notes": ["The calculation keeps the crystal's symmetry, so it could miss a gap that needs orbitals or charges to order, or atoms to pair."], "values": {"band_gap_eV": 0.0}, "structure": {"cell": {"a": 6.736, "b": 11.666, "c": 6.734, "beta": 109.44}, "sites": [["Lu", "2a", 0, 0, 0], ["Y", "2d", 0, 0.5, 0.5], ["Y", "4g", 0, 0.3324, 0], ["Y", "4h", 0, 0.1699, 0.5], ["S", "4i", 0.2447, 0, 0.7523], ["S", "8j", 0.2456, 0.1633, 0.2458]], "relaxed_in": "r²SCAN", "starting_structure": "a guess, made by putting other elements into another crystal's structure, and relaxing or resizing it with learned potentials"}, "ground_state": {"method": "r²SCAN", "program": "dft", "energy_above_hull_meV_per_atom": 0, "band_gap_eV": 0.0, "magnetic_order": "none"}, "run_times": {"this_property": ["HSE06 single point with band energies (12 atoms, 4×4×4 k-mesh, bands at 8 k-points): 29 s on 16 vCPUs (AMD EPYC)."]}}